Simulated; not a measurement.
{"molecule": "Rh(EtCp)(CO)2", "what": "How dicarbonyl(ethylcyclopentadienyl)rhodium ionises, takes up an electron and breaks into ions, in the gas", "formula": "C9H9O2Rh", "ligands": {"EtCp": "ethylcyclopentadienyl", "CO": "carbonyl"}, "about": "Each species is calculated as one molecule in vacuum, in its lowest form found. Molecules are chosen to fill series, and some have never been made.", "series": ["The ions of M(EtCp)(CO)2, in the gas", "The ions of Rh(CO)2X, in the gas", "The ions of Rh(EtCp)(CO)ₙ, in the gas", "Ions by the loss of EtCp from M(EtCp)(CO)2, in the gas", "Ions by the loss of X from Rh(CO)2X, in the gas", "Ions by the loss of EtCp from Rh(EtCp)(CO)ₙ, in the gas", "Ions by the loss of CO from M(EtCp)(CO)2, in the gas", "Ions by the loss of CO from Rh(CO)2X, in the gas"], "method": {"program": "PySCF 2.15.1, with density fitting. Our own code converges most of its orbitals, by direct minimisation, moves the atoms, and does some of its sums in a faster order.", "structures": "Relaxed in ωB97X-D3(BJ) and def2-TZVP (def2-SVP on C and H past 12 atoms), with core potentials beyond Kr, and with diffuse s and p functions for an anion. Differences of its forces gave the harmonic vibrations. Hirshfeld's charges and spins rest on spherical, spin-restricted Hartree–Fock atoms in their ground configurations, with fractional fillings.", "search": "A neutral's shapes, conformers and spins were searched with the learned potential OrbMol-v2, and then with DFT. Each ion was relaxed in its likely spins, first in def2-SVP, from the neutral's structure, from forms that the potential proposed and, with up to 8 atoms, from stretched and bent ones. It's the lowest form that any start reached, even if its bonds changed. Other isomers weren't searched for, and may lie lower.", "energies": "Differences of single points on those structures, with all electrons and scalar relativity (X2C), in x2c-TZVPPall with diffuse s, p and d functions (on H, x2c-TZVPall with a diffuse s). Each electronic state is the lowest found in ωB97X-D3(BJ), and the other methods start from it. Open shells are unrestricted, and so is a singlet where that was found to lower it. The main method is ωB97M-V, whose VV10 term is added after convergence, and B2GP-PLYP is a double hybrid. Each species has the spin that is lowest in ωB97M-V, unless all three other functionals put another lower. PBE0, and r²SCAN more so, tend to spread a hole or an extra electron too widely, which makes such ions too stable. An anion counts only if it holds its electron, in ωB97M-V and at its own structure, since the energy of one that doesn't depends on the basis.", "shared_terms": "Every method's value includes the same spin–orbit shift, from two-component X2C with Boettger's screening, in a split-valence basis, with 30% exact and 70% non-collinear Slater exchange, whose spin part is scaled where a transition metal's spin would otherwise change. In tests that scaling itself lowered a state by up to 0.14 eV (2% of an ionisation energy), and which states had it isn't recorded. The shift can also miss much of a degenerate level's lowering, which matters most in small radicals of heavy metals. Adiabatic values and thresholds are for 0 K, with the same unscaled zero-point energies. Vertical ones have none. An affinity is positive where the anion lies below the neutral.", "neutrals_whose_search_was_refined_in_PBE0-D3(BJ)_in_dft": ["Rh(EtCp)(CO)2", "Rh(CO)2", "EtCp", "Rh(EtCp)(CO)", "CO"]}, "checks_against_measurements": ["On 24 measured vertical ionisation energies of transition metals' compounds (d⁰ and d¹⁰ halides and oxides, metallocenes and two carbonyls), ωB97M-V is off by a mean of 0.22 eV (2.3%), which passes the limit of 5% that was set beforehand, as do its trends. It had no case like this one, so this counts as unchecked.", "On 23 measured adiabatic ionisation energies of transition metals' compounds (small oxides, carbonyls, Cp compounds and three monofluorides), ωB97M-V is off by a mean of 0.22 eV (2.9%), which passes the limit of 5% that was set beforehand, as do its trends. It had no case like this one, so this counts as unchecked.", "On 36 measured adiabatic electron affinities of transition metals' compounds (mostly oxides and carbonyls, with only two halides), ωB97M-V is off by a mean of 0.20 eV (9.8%), which passes the limit of 12% that was set beforehand, as do its trends. It had no case like this one, so this counts as unchecked.", "On 14 measured vertical detachment energies (two thirds of them of metal halides' closed-shell anions), ωB97M-V is off by a mean of 0.13 eV (2.7%), but that is too few to judge. It gave no value for 1 more. Its mean signed error is -2.0%, and its largest is 0.22 eV. Its differences between related molecules are 17% off, and 5 of the 5 that are clearly not zero have the right sign. The other methods' mean errors are PBE0-D3(BJ) 11.1% on 14, r²SCAN-D4 15.0% on 14, B2GP-PLYP-D3(BJ) 5.4% on 14, CCSD(T) 1.2% on 14.", "On 16 measured thresholds of dissociative ionisation (of halomethanes, three hydrides and three carbonyls), ωB97M-V is off by a mean of 0.25 eV (2.1%), which passes the limit of 3% that was set beforehand, as do its trends. It had no case like this one, so this counts as unchecked.", "Vertical affinities and the other thresholds have no check of their own."], "check_of_the_search": "120 of these molecules, of up to 25 atoms, were drawn at random and calculated again from other starts, with twice the search. Of 63 main-group ones, 59 kept their ionisation energies and adiabatic affinity within 0.05 eV (about 0.5% of an ionisation energy), and in 1 a value changed by over 0.2 eV or only one search found the ion. Of 57 with a transition metal, 54 kept their ionisation energies and adiabatic affinity within 0.05 eV (about 0.5% of an ionisation energy), and in none a value changed by over 0.2 eV or only one search found the ion.", "check_in_a_second_code": "Psi4 1.11 repeated ωB97M-V's single points for 56 small molecules drawn at random, from its own first guess and with no search for the electronic state. Of 99 adiabatic ionisation energies and affinities, 88 agree within 0.02 eV (about 0.2% of an ionisation energy, or 1% of an affinity), and 9 differ by over 0.1 eV. In 8 of those Psi4's total energies are the higher, as they would be if it stopped in a higher state. The median difference is 0.3 meV. ", "doubts": ["Some of these results are doubtful; see the notes after them."], "ionisation": {"vertical_ionisation_energy": {"eV": {"ωB97M-V": 7.45, "PBE0-D3(BJ)": 7.42, "r²SCAN-D4": 7.42, "B2GP-PLYP-D3(BJ)": 7.49}, "agreement": "They agree on its sign, and span 0.07 eV (1% of ωB97M-V's).", "of_which_eV": {"spin–orbit": 0.0}}, "adiabatic_ionisation_energy": {"eV": {"ωB97M-V": 7.08, "PBE0-D3(BJ)": 7.15, "r²SCAN-D4": 7.22, "B2GP-PLYP-D3(BJ)": 7.31}, "agreement": "They agree on its sign, and span 0.23 eV (3% of ωB97M-V's).", "of_which_eV": {"zero-point": 0.0, "spin–orbit": 0.0}}, "the_ion's_relaxation_from_the_neutral's_structure_in_ωB97M-V_eV": -0.37, "the_orbital_that_is_emptied_in_ωB97M-V": {"percent_on": {"C 2p": 60, "Rh 4d": 28, "O 2p": 9}, "rms_radius_Å": 2.1, "without_that_electron_it_is_a": "doublet"}}, "attachment": {"adiabatic_electron_affinity": {"eV": {"ωB97M-V": 0.42, "PBE0-D3(BJ)": 0.53, "r²SCAN-D4": 0.74, "B2GP-PLYP-D3(BJ)": 0.6}, "agreement": "They agree on its sign, and span 0.32 eV (76% of ωB97M-V's).", "of_which_eV": {"zero-point": 0.15, "spin–orbit": 0.0}}, "anion's_vertical_detachment_energy": {"eV": {"ωB97M-V": 1.25, "PBE0-D3(BJ)": 1.31, "r²SCAN-D4": 1.38, "B2GP-PLYP-D3(BJ)": 1.4}, "agreement": "They agree on its sign, and span 0.15 eV (12% of ωB97M-V's).", "of_which_eV": {"spin–orbit": 0.0}}, "the_extra_electron's_orbital_in_the_relaxed_anion_in_ωB97M-V": {"percent_on": {"C 2p": 40, "Rh 4d": 33, "C 2s": 12, "O 2p": 8, "beyond the free atoms' filled and partly filled shells": 6}, "rms_radius_Å": 2.2, "without_that_electron_it_is_a": "singlet"}, "notes": ["At the neutral's structure, Rh(EtCp)(CO)2⁻ isn't bound in these calculations, so no vertical affinity is given.", "With its dipole of 2.7 D in ωB97M-V, the neutral may hold an electron very weakly at its own structure, farther out than these bases reach."]}, "breaking": {"a_threshold_is": "The least energy that an electron has to bring, for two parts at rest in their lowest forms. An ion can appear later than that, since no barrier or rate of breaking is calculated, and attachment happens only at the molecule's resonances, which aren't calculated either. A negative threshold means that the step gives out energy. To break a bond into neutrals or an ion pair, an electron usually has to excite the molecule first, which can take several eV more than the energy given. Only the breaks that are listed were calculated, and another, such as one within a ligand or the loss of H2 or HX, may need less.", "breaks": [{"parts": [{"species": "Rh(CO)2", "name": "dicarbonylrhodium", "spins": {"Rh(CO)2": "doublet", "Rh(CO)2⁺": "singlet", "Rh(CO)2⁻": "singlet"}, "in_ωB97M-V_eV": {"adiabatic ionisation energy": 7.66, "adiabatic electron affinity": 1.82}}, {"species": "EtCp", "name": "ethylcyclopentadienyl radical", "spins": {"EtCp": "doublet", "EtCp⁺": "triplet", "EtCp⁻": "singlet"}, "in_ωB97M-V_eV": {"adiabatic ionisation energy": 7.92, "adiabatic electron affinity": 1.67}}], "thresholds": [{"bond dissociation energy at 0 K": "Rh(EtCp)(CO)2 → Rh(CO)2 + EtCp", "eV": {"ωB97M-V": 3.73, "PBE0-D3(BJ)": 3.68, "r²SCAN-D4": 3.71, "B2GP-PLYP-D3(BJ)": 4.13}, "agreement": "They agree on its sign, and span 0.45 eV (12% of ωB97M-V's).", "of_which_eV": {"zero-point": -0.18, "spin–orbit": 0.0}}, {"dissociative ionisation": "e⁻ + Rh(EtCp)(CO)2 → Rh(CO)2⁺ + EtCp + 2 e⁻", "eV": {"ωB97M-V": 11.39, "PBE0-D3(BJ)": 11.53, "r²SCAN-D4": 11.71, "B2GP-PLYP-D3(BJ)": 12.11}, "agreement": "They agree on its sign, and span 0.72 eV (6% of ωB97M-V's).", "of_which_eV": {"zero-point": -0.14, "spin–orbit": 0.0}, "dissociation_energy_of_Rh(EtCp)(CO)2⁺_into_these_in_ωB97M-V_eV": 4.31}, {"dissociative ionisation": "e⁻ + Rh(EtCp)(CO)2 → Rh(CO)2 + EtCp⁺ + 2 e⁻", "eV": {"ωB97M-V": 11.66, "PBE0-D3(BJ)": 11.49, "r²SCAN-D4": 11.46, "B2GP-PLYP-D3(BJ)": 11.93}, "agreement": "They agree on its sign, and span 0.47 eV (4% of ωB97M-V's).", "of_which_eV": {"zero-point": -0.16, "spin–orbit": 0.0}, "dissociation_energy_of_Rh(EtCp)(CO)2⁺_into_these_in_ωB97M-V_eV": 4.58}, {"dissociative attachment": "e⁻ + Rh(EtCp)(CO)2 → Rh(CO)2⁻ + EtCp", "eV": {"ωB97M-V": 1.92, "PBE0-D3(BJ)": 1.66, "r²SCAN-D4": 1.48, "B2GP-PLYP-D3(BJ)": 1.6}, "agreement": "They agree on its sign, and span 0.44 eV (23% of ωB97M-V's).", "of_which_eV": {"zero-point": -0.18, "spin–orbit": 0.0}, "dissociation_energy_of_Rh(EtCp)(CO)2⁻_into_these_in_ωB97M-V_eV": 2.34}, {"dissociative attachment": "e⁻ + Rh(EtCp)(CO)2 → Rh(CO)2 + EtCp⁻", "eV": {"ωB97M-V": 2.07, "PBE0-D3(BJ)": 2.06, "r²SCAN-D4": 2.13, "B2GP-PLYP-D3(BJ)": 2.4}, "agreement": "They agree on its sign, and span 0.34 eV (16% of ωB97M-V's).", "of_which_eV": {"zero-point": -0.2, "spin–orbit": 0.0}, "dissociation_energy_of_Rh(EtCp)(CO)2⁻_into_these_in_ωB97M-V_eV": 2.49}, {"ion pair": "e⁻ + Rh(EtCp)(CO)2 → Rh(CO)2⁺ + EtCp⁻ + e⁻", "eV": {"ωB97M-V": 9.72, "PBE0-D3(BJ)": 9.92, "r²SCAN-D4": 10.14, "B2GP-PLYP-D3(BJ)": 10.38}, "agreement": "They agree on its sign, and span 0.66 eV (7% of ωB97M-V's).", "of_which_eV": {"zero-point": -0.16, "spin–orbit": 0.0}}]}, {"parts": [{"species": "Rh(EtCp)(CO)", "name": "carbonyl(ethylcyclopentadienyl)rhodium", "spins": {"Rh(EtCp)(CO)": "singlet", "Rh(EtCp)(CO)⁺": "doublet", "Rh(EtCp)(CO)⁻": "doublet"}, "in_ωB97M-V_eV": {"adiabatic ionisation energy": 6.54, "adiabatic electron affinity": 1.39}}, {"species": "CO", "name": "carbon monoxide", "spins": {"CO": "singlet", "CO⁺": "doublet"}, "in_ωB97M-V_eV": {"adiabatic ionisation energy": 14.21}, "notes": ["No form of CO⁻ was found that holds its electron and lies less than 1 eV above CO, in ωB97X-D3(BJ) and without zero-point energy."]}], "thresholds": [{"bond dissociation energy at 0 K": "Rh(EtCp)(CO)2 → Rh(EtCp)(CO) + CO", "eV": {"ωB97M-V": 2.1, "PBE0-D3(BJ)": 2.41, "r²SCAN-D4": 2.56, "B2GP-PLYP-D3(BJ)": 2.48}, "agreement": "They agree on its sign, and span 0.46 eV (22% of ωB97M-V's).", "of_which_eV": {"zero-point": -0.13, "spin–orbit": -0.01}}, {"dissociative ionisation": "e⁻ + Rh(EtCp)(CO)2 → Rh(EtCp)(CO)⁺ + CO + 2 e⁻", "eV": {"ωB97M-V": 8.64, "PBE0-D3(BJ)": 8.96, "r²SCAN-D4": 9.15, "B2GP-PLYP-D3(BJ)": 9.18}, "agreement": "They agree on its sign, and span 0.54 eV (6% of ωB97M-V's).", "of_which_eV": {"zero-point": -0.1, "spin–orbit": -0.01}, "dissociation_energy_of_Rh(EtCp)(CO)2⁺_into_these_in_ωB97M-V_eV": 1.57}, {"dissociative ionisation": "e⁻ + Rh(EtCp)(CO)2 → Rh(EtCp)(CO) + CO⁺ + 2 e⁻", "eV": {"ωB97M-V": 16.32, "PBE0-D3(BJ)": 16.38, "r²SCAN-D4": 16.4, "B2GP-PLYP-D3(BJ)": 16.5}, "agreement": "They agree on its sign, and span 0.18 eV (1% of ωB97M-V's).", "of_which_eV": {"zero-point": -0.13, "spin–orbit": -0.01}, "dissociation_energy_of_Rh(EtCp)(CO)2⁺_into_these_in_ωB97M-V_eV": 9.24}, {"dissociative attachment": "e⁻ + Rh(EtCp)(CO)2 → Rh(EtCp)(CO)⁻ + CO", "eV": {"ωB97M-V": 0.71, "PBE0-D3(BJ)": 0.96, "r²SCAN-D4": 0.99, "B2GP-PLYP-D3(BJ)": 0.92}, "agreement": "They agree on its sign, and span 0.28 eV (39% of ωB97M-V's).", "of_which_eV": {"zero-point": -0.18, "spin–orbit": -0.01}, "dissociation_energy_of_Rh(EtCp)(CO)2⁻_into_these_in_ωB97M-V_eV": 1.13}, {"ion pair": "e⁻ + Rh(EtCp)(CO)2 → Rh(EtCp)(CO)⁻ + CO⁺ + e⁻", "eV": {"ωB97M-V": 14.92, "PBE0-D3(BJ)": 14.94, "r²SCAN-D4": 14.82, "B2GP-PLYP-D3(BJ)": 14.95}, "agreement": "They agree on its sign, and span 0.13 eV (1% of ωB97M-V's).", "of_which_eV": {"zero-point": -0.18, "spin–orbit": -0.01}}]}], "notes": ["In ωB97M-V the lowest dissociative ionisation here is e⁻ + Rh(EtCp)(CO)2 → Rh(EtCp)(CO)⁺ + CO + 2 e⁻, at 8.64 eV. It's the lowest in the other methods too.", "In ωB97M-V the lowest dissociative attachment here is e⁻ + Rh(EtCp)(CO)2 → Rh(EtCp)(CO)⁻ + CO, at 0.71 eV. It's the lowest in the other methods too."]}, "structures": [{"species": "Rh(EtCp)(CO)2", "spin": "singlet", "in_ωB97X-D3(BJ)": {"parts": [{"part": "Rh", "count": 1, "Hirshfeld_charge_e": 0.21}, {"part": "EtCp", "count": 1, "distances_Å": {"Rh–C": [2.218, 2.24, 2.279, 2.285, 2.288]}, "Hirshfeld_charge_e": -0.07}, {"part": "CO", "count": 2, "distances_Å": {"Rh–C": 1.864}, "Hirshfeld_charge_e": -0.07}], "angles_degrees": {"C–Rh–C": [91], "C–Rh–EtCp": [134, 135]}, "zero_point_energy_eV": 4.317, "atoms_Å": "Rh 0.000 0.000 0.000; C 1.099 -0.697 1.871; C 1.050 -1.767 0.891; C 2.261 -2.453 0.313; C 2.040 -3.073 -1.065; C -0.313 -2.144 0.724; C -1.101 -1.228 1.484; C -0.217 -0.376 2.247; H 2.011 -0.227 2.239; H 2.580 -3.236 1.024; H 3.089 -1.727 0.272; H 2.964 -3.546 -1.433; H 1.729 -2.310 -1.796; H 1.259 -3.848 -1.038; H -0.692 -2.940 0.087; H -2.188 -1.234 1.558; H -0.523 0.395 2.952; C 1.221 0.596 -1.276; O 1.990 0.939 -2.052; C -1.326 1.122 -0.686; O -2.149 1.802 -1.099"}}, {"species": "Rh(EtCp)(CO)2⁺", "spin": "doublet", "⟨S²⟩_in_ωB97M-V": 0.75, "starts_relaxed": {"by the learned potential": 30, "by DFT": 3}, "in_ωB97X-D3(BJ)": {"parts": [{"part": "Rh", "count": 1, "Hirshfeld_charge_e": 0.37, "Hirshfeld_spin": 0.52}, {"part": "EtCp", "count": 1, "distances_Å": {"Rh–C": [2.178, 2.182, 2.226, 2.227, 2.257]}, "Hirshfeld_charge_e": 0.4, "Hirshfeld_spin": 0.36}, {"part": "CO", "count": 2, "distances_Å": {"Rh–C": 1.958}, "Hirshfeld_charge_e": 0.12, "Hirshfeld_spin": 0.06}], "angles_degrees": {"C–Rh–C": [96], "C–Rh–EtCp": [130]}, "zero_point_energy_eV": 4.319, "atoms_Å": "Rh 0.000 0.000 0.000; C 0.844 -1.932 0.563; C -0.497 -1.927 1.066; C -1.601 -2.860 0.672; C -2.956 -2.180 0.474; C -0.593 -0.794 1.939; C 0.719 -0.211 2.096; C 1.606 -0.911 1.245; H 1.247 -2.657 -0.144; H -1.675 -3.623 1.468; H -1.298 -3.400 -0.238; H -3.714 -2.920 0.178; H -2.907 -1.417 -0.320; H -3.313 -1.697 1.396; H -1.487 -0.483 2.480; H 0.972 0.636 2.734; H 2.667 -0.701 1.108; C 0.917 0.299 -1.704; O 1.490 0.453 -2.662; C -0.901 1.736 0.051; O -1.405 2.741 0.138"}}, {"species": "Rh(EtCp)(CO)2⁻", "spin": "doublet", "⟨S²⟩_in_ωB97M-V": 0.76, "starts_relaxed": {"by the learned potential": 26, "by DFT": 3}, "in_ωB97X-D3(BJ)": {"parts": [{"part": "Rh", "count": 1, "Hirshfeld_charge_e": 0.17, "Hirshfeld_spin": 0.45}, {"part": "EtCp", "count": 1, "distances_Å": {"Rh–C": [2.492, 2.498, 2.524, 2.553, 2.57]}, "Hirshfeld_charge_e": -0.59, "Hirshfeld_spin": 0.22}, {"part": "CO", "count": 2, "distances_Å": {"Rh–C": 1.852}, "Hirshfeld_charge_e": -0.29, "Hirshfeld_spin": 0.18}], "angles_degrees": {"C–Rh–C": [95], "C–Rh–EtCp": [131, 134]}, "zero_point_energy_eV": 4.171, "atoms_Å": "Rh 0.000 0.000 0.000; C 1.105 -0.992 2.008; C 1.140 -1.986 0.983; C 2.389 -2.491 0.303; C 2.137 -3.161 -1.048; C -0.203 -2.403 0.746; C -1.056 -1.682 1.631; C -0.248 -0.808 2.409; H 1.975 -0.469 2.413; H 2.916 -3.202 0.969; H 3.076 -1.638 0.161; H 3.083 -3.470 -1.523; H 1.616 -2.467 -1.726; H 1.508 -4.059 -0.937; H -0.525 -3.150 0.019; H -2.144 -1.755 1.671; H -0.604 -0.102 3.161; C 1.192 0.518 -1.321; O 1.707 1.057 -2.218; C -1.299 1.236 -0.444; O -1.952 2.085 -0.904"}}], "notes_on_the_results": {"doubts": ["ωB97M-V lies 0.31 eV outside the other functionals' range for e⁻ + Rh(EtCp)(CO)2 → Rh(EtCp)(CO)⁺ + CO + 2 e⁻ (and over 0.3 eV for 1 more threshold), so the main value is unsure. In smaller compounds of transition metals where it did so, CCSD(T) usually lay towards the others.", "The methods disagree on the spin of Rh(CO)2⁺: the triplet is lower in ωB97M-V, by up to 0.08 eV. The relaxed Rh(CO)2⁺ is taken as the singlet in every method.", "The methods disagree on the spin of EtCp⁺: the singlet is lower in ωB97M-V, by up to 0.08 eV. The relaxed EtCp⁺ is taken as the triplet in every method.", "The triplet of Rh(EtCp)(CO) lies too close to its singlet to be sure of its spin."]}, "run_times": ["ωB97X-D3(BJ) relaxations of a neutral species, with its vibrations, and its single points in four functionals and with spin–orbit coupling, and its ions at that structure, its Hartree–Fock orbitals and its dipole in small fields, in PySCF, 2 runs (19 to 21 atoms): 1,472 to 1,647 s each on 16 vCPUs (AMD EPYC).", "search over the ions' shapes, conformers and spins, with the learned potential OrbMol-v2, 4 runs (5 to 21 atoms): 38 to 159 s each on 4 vCPUs (AMD EPYC).", "ωB97X-D3(BJ) relaxations of a cation, with its vibrations, and its single points in four functionals and with spin–orbit coupling, in PySCF, 2 runs (19 to 21 atoms): 965 to 2,060 s each on 16 vCPUs (AMD EPYC).", "ωB97X-D3(BJ) relaxations of an anion, with its vibrations, and its single points in four functionals and with spin–orbit coupling, in PySCF, 2 runs (19 to 21 atoms): 1,388 to 2,341 s each on 16 vCPUs (AMD EPYC, Intel Xeon).", "ωB97X-D3(BJ) relaxations of a neutral species, with its vibrations, and its single points in four functionals and with spin–orbit coupling, and its ions at that structure, its Hartree–Fock orbitals and its dipole in small fields, in PySCF, 2 runs (2 to 5 atoms): 21 to 1,090 s each on 4 vCPUs (AMD EPYC).", "ωB97X-D3(BJ) relaxations of a cation, with its vibrations, and its single points in four functionals and with spin–orbit coupling, in PySCF, 2 runs (2 to 5 atoms): 26 to 832 s each on 4 vCPUs (AMD EPYC).", "ωB97X-D3(BJ) relaxations of an anion, with its vibrations, and its single points in four functionals and with spin–orbit coupling, in PySCF (5 atoms): 536 s on 4 vCPUs (AMD EPYC).", "ωB97X-D3(BJ) relaxations of a neutral species, with its vibrations, and its single points in four functionals and with spin–orbit coupling, and its ions at that structure, its Hartree–Fock orbitals and its dipole in small fields, in PySCF (16 atoms): 939 s on 8 vCPUs (AMD EPYC).", "ωB97X-D3(BJ) relaxations of a cation, with its vibrations, and its single points in four functionals and with spin–orbit coupling, in PySCF (16 atoms): 622 s on 8 vCPUs (AMD EPYC).", "ωB97X-D3(BJ) relaxations of an anion, with its vibrations, and its single points in four functionals and with spin–orbit coupling, in PySCF (16 atoms): 391 s on 8 vCPUs (Intel Xeon).", "ωB97X-D3(BJ) relaxations of an anion, in PySCF (2 atoms): 14 s on 4 vCPUs (AMD EPYC)."]}